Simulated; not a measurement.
{"formula": "NiRuAl2", "space_group": "Fm-3m", "property": "orbital make-up of the electronic states", "method": {"name": "r²SCAN, with Löwdin's projections of the states", "program": "our DFT code", "known_error": "In our tests on 61 crystals, our DFT code and VASP agreed within 0.05 eV on a centre and 1 point on a share nine times in ten, but another choice of orbitals often changes a share by 10 to 60% of itself, and typically moves a centre by 0.1 eV, or by 0.3 for an early metal's d and 0.7 for a metal's p."}, "notes": ["Our DFT code projects the states on free atoms' orbitals, made orthogonal by Löwdin's method, and our own script averages over energy, so counts and shares are approximate.", "A shell's centre is the mean energy of the middle 80% of its filled states, over all its element's atoms, and its marks are the means around their 10% and 90% points. Its count includes its share of the bonds, so a formally empty shell has one too.", "Energies are from the Fermi level, and states are counted down to −12 eV, or −17 for Al 3p. A shell may have gaps between its marks, so its centre is a mean and needn't be a level. Weight in a distant band can pull a mark far out, and the centre too.", "Densities of states are of both spins, and are converged to about 5%, except beside narrow peaks and in dips. Those at the Fermi level are averaged over about 0.1 eV, so beside a steep edge they take in its tail.", "The rest of the states lies in shells that aren't named, such as most elements' outer s, or in no orbital, as between the atoms. Most metals' empty p shells aren't projected on, so their neighbours' counts and shares take in part of that weight."], "structure": {"cell": {"a": 5.846}, "sites": [["Ni", "4a", 0, 0, 0], ["Ru", "4b", 0.5, 0.5, 0.5], ["Al", "8c", 0.25, 0.25, 0.25]], "relaxed_in": "r²SCAN", "starting_structure": "a calculated one from the Open Quantum Materials Database"}, "values": {"filled_shells": {"Ni 3d": {"electrons_per_atom": 8.9, "centre_eV": -2.66, "lower_mark_eV": -4.3, "upper_mark_eV": -1.6}, "Ru 4d": {"electrons_per_atom": 7.8, "centre_eV": -2.95, "lower_mark_eV": -5.7, "upper_mark_eV": -1.3}, "Al 3p": {"electrons_per_atom": 2.1, "centre_eV": -4.67, "lower_mark_eV": -8.3, "upper_mark_eV": -1.7}}, "states_at_the_fermi_level_per_eV_per_atom": 0.4, "mean_states_per_eV_per_atom_in_ranges_from_the_fermi_level": {"−1.5 to 0 eV": 0.31, "−0.3 to 0 eV": 0.28, "0 to 0.3 eV": 0.46, "0 to 1.5 eV": 0.43}, "shares_at_the_fermi_level_percent": {"Ru 4d": 41, "Ni 3d": 33, "Al 3p": 18, "the rest": 8}, "states_at_the_fermi_level_per_eV_per_atom_of_its_element": {"Ni 3d": 0.52, "Ru 4d": 0.65, "Al 3p": 0.15}}, "ground_state": {"method": "r²SCAN", "program": "our DFT code", "energy_above_hull_meV_per_atom": 45, "magnetic_order": "none"}, "notes_on_the_results": {"notes": ["Within 1.5 eV of the Fermi level the density of states, per eV and atom and averaged over about 0.1 eV, is highest (0.97) at the lower end of that range. Within 1.5 eV of the Fermi level it is lowest (0.13) at −0.35 eV.", "The remaining notes are on the crystal's structure and ground state.", "The crystal lies 45 meV per atom above another structure of this formula, one from OQMD in space group P4/mmm."]}, "run_times": {"this_property": ["Our DFT code, r²SCAN single point with density of states (4 atoms, 11×11×11 k-mesh, 19×19×19 k-mesh for the density of states): 13 s on 4 vCPUs (Intel Xeon)."]}}